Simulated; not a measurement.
{"formula": "Cu3PSe4", "space_group": "P-43m", "property": "electric field gradients and quadrupole couplings", "method": {"name": "r²SCAN", "program": "dft", "known_error": "In our tests on 74 crystals, 83 quadrupole couplings of various elements lay typically 10% from the measured ones, and within 25% four times in five, though small ones can be far off."}, "notes": ["The gradients are for atoms at rest. Vzz is the tensor's principal value of largest size. A coupling is the size of eQVzz/h, for the isotope's tabulated quadrupole moment Q (Stone, IAEA, INDC(NDS)-0833, 2021).", "The remaining notes are on the crystal's structure and ground state.", "r²SCAN puts Cu's and Ag's filled d levels too high, so such a compound's gap is typically 0.6 to 1.1 eV too narrow, and can close."], "caution": "Some of these results are doubtful; see the notes after them.", "values": {"sites": {"Cu": {"Vzz_1e21_V_per_m2": 4.4, "asymmetry": 0.0, "Vzz_axis": "along ⟨100⟩", "isotope": "63Cu", "quadrupole_coupling_size_MHz": 23.4, "highest_NQR_line_MHz": 11.7}, "P": {"Vzz_1e21_V_per_m2": 0.0}, "Se": {"Vzz_1e21_V_per_m2": 43.3, "asymmetry": 0.0}}}, "structure": {"cell": {"a": 5.474}, "sites": [["Cu", "3c", 0, 0.5, 0.5], ["P", "1a", 0, 0, 0], ["Se", "4e", 0.2454, 0.2454, 0.2454]], "relaxed_in": "r²SCAN", "starting_structure": "a calculated one from the Open Quantum Materials Database"}, "ground_state": {"method": "r²SCAN", "program": "dft", "energy_above_hull_meV_per_atom": 35, "magnetic_order": "none"}, "notes_on_the_results": {"notes": ["Among the atoms of Cu, Vzz lies along 3 different directions.", "By Löwdin's projections, Cu's d orbitals hold 9.77 electrons, and dxy + dx²−y² − (dxz + dyz)/2 − dz² is +0.05, with z along the axis of Vzz. These counts move charge from anions to cations, so they compare only between sites with like neighbours, and to about 0.03 electron. A positive imbalance makes Vzz more positive, but uneven p orbitals, which aren't counted, often outweigh it.", "At Se, a coarser mesh of k-points may change the gradient by up to a quarter, or by 0.04 × 10²¹ V/m² where it is small.", "The remaining notes are on the crystal's structure and ground state.", "The crystal lies 35 meV per atom above another structure of this formula, a measured one (COD 1531879) in space group Pmn2_1."]}, "run_times": {"this_property": ["r²SCAN single point with electric field gradients, 2 runs (8 atoms): 26 s (1,372 k-points) and 43 s (2,916 k-points) on 4 vCPUs (AMD EPYC).", "r²SCAN single point (8 atoms, 9×9×9 k-mesh): 17 s on 4 vCPUs (AMD EPYC).", "Together these used 5.7 vCPU-minutes."]}}